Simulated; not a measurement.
{"formula": "HfIr7", "space_group": "Fm-3m", "property": "electric field gradients and quadrupole couplings", "method": {"name": "r²SCAN", "program": "dft", "known_error": "These runs use's own PAW data, which differ from the ground state's."}, "notes": ["The gradients are for atoms at rest. Vzz is the tensor's principal value of largest size. A coupling is the size of eQVzz/h, for the isotope's tabulated quadrupole moment Q (Stone, IAEA, INDC(NDS)-0833, 2021). A site's number counts its element's sites in the structure's order.", "Spin–orbit coupling is left out, which can move the gradients at and beside Hf and Ir. In our tests it moved some heavy elements' by next to nothing, and Bi's in Bi₂Se₃ by over half."], "structure": {"cell": {"a": 7.785}, "sites": [["Hf", "4a", 0, 0, 0], ["Ir", "4b", 0.5, 0.5, 0.5], ["Ir", "24d", 0, 0.25, 0.25]], "relaxed_in": "r²SCAN", "starting_structure": "a calculated one from the Alexandria database"}, "values": {"sites": {"Hf": {"Vzz_1e21_V_per_m2": 0.0}, "Ir1": {"Vzz_1e21_V_per_m2": 0.0}, "Ir2": {"Vzz_1e21_V_per_m2": 7.14, "asymmetry": 0.07, "Vzz_axis": "along ⟨110⟩ (towards a neighbouring Ir)", "isotope": "191Ir", "quadrupole_coupling_size_MHz": 141, "highest_NQR_line_MHz": 70.5}}}, "ground_state": {"method": "r²SCAN", "program": "dft", "energy_above_hull_meV_per_atom": 11, "magnetic_order": "none"}, "notes_on_the_results": {"notes": ["By Löwdin's projections in the DFT code, Ir2's d orbitals hold 7.90 electrons, and dxy + dx²−y² − (dxz + dyz)/2 − dz² is +0.12, with z along the axis of Vzz. These counts move charge from anions to cations, so they compare only between sites with like neighbours, and to about 0.03 electron. A positive imbalance makes Vzz more positive, but uneven p orbitals, which aren't counted, often outweigh it.", "The gradient at Ir2 is less sure than the known error says."]}, "run_times": {"this_property": ["r²SCAN single point with electric field gradients (8 atoms, 15×15×15 k-mesh): 81 s on 4 vCPUs (Intel Xeon).", "r²SCAN single point with electric field gradients on a coarser k-mesh as a check (8 atoms, 12×12×12 k-mesh): 16 s on 4 vCPUs (Intel Xeon).", "r²SCAN single point (8 atoms, 9×9×9 k-mesh): 12 s on 4 vCPUs (AMD EPYC).", "Together these used 7.3 vCPU-minutes."]}}